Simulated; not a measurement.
{"formula": "Cu2ZrGe", "space_group": "Cmcm", "property": "optical response and colour of a metal", "method": {"name": "r²SCAN", "program": "dft", "known_error": "In our tests on 21 metals, its reflectance near 633 nm missed the measured one by 4 percentage points in the median, but by 19 to 28 in copper, TiN and AuAl₂, and in an earlier test by 38 in VN."}, "notes": ["The spectrum is that of independent particles, without local fields or spin–orbit coupling. The free electrons' damping isn't calculated, but taken as 0.1 eV. The transitions between bands are smeared by 0.1 eV, and their lifetimes, which would smooth peaks and dips, are left out.", "A reflectance is a flat surface's at normal incidence, and the colour is that of its mirror reflection in daylight. They and ε are means over polarisations. The film is free-standing and has that mean ε, and the sunlight is AM1.5G. The sphere is far smaller than the wavelength, and a value for a range is a mean over photon energy.", "r²SCAN puts the filled d bands of Cu too high, so any transitions from them begin too low, in a true metal by some tenths of an eV.", "The lowest plasmon is taken as the first energy at which ε₁ rises through zero with an ε₂ under 2, or under 5 if that zero is sharp. The strongest peak of energy loss can lie far higher. Over 8 eV ε₁ often grazes zero, so the plasmon can be many eV wide, and another zero could have counted. Its energy hasn't been tested against measurement."], "values": {"unscreened_plasma_energy_of_free_electrons_eV": 3.33, "least_unscreened_plasma_energy_over_polarisations_eV": 2.89, "polarisation_of_plasmon_and_onset": "along a", "lowest_plasmon_eV": 16.44, "interband_onset_eV": null, "reflectance_percent": {"450 nm": 49, "550 nm": 53, "633 nm": 53, "650 nm": 54}, "permittivity_at_633_nm": {"ε1": 5.4, "ε2": 23}, "interband_ε2": {"0.5 eV": 18, "0.75 eV": 26, "1 eV": 31, "1.25 eV": 25, "1.5 eV": 27, "2 eV": 23, "3 eV": 15, "5 eV": 10}, "colour_CIELAB": {"L*": 78, "a*": -1, "b*": 3, "C*": 4}, "sunlight_absorbed_by_an_opaque_piece_percent": 46, "daylight_through_a_10_nm_film_percent": 20, "width_of_hyperbolic_range_eV": 0.0, "absorption_of_a_small_sphere_in_water_um2_per_um3": {"400 to 700 nm": 13, "700 to 1350 nm": 4.0}, "mean_interband_ε2_from_800_to_2500_nm": 26}, "structure": {"cell": {"a": 3.997, "b": 9.572, "c": 6.314}, "sites": [["Cu", "8f", 0, 0.1229, 0.0547], ["Zr", "4c", 0, 0.4161, 0.25], ["Ge", "4c", 0, 0.705, 0.25]], "relaxed_in": "r²SCAN", "starting_structure": "a calculated one from the Alexandria database"}, "ground_state": {"method": "r²SCAN", "program": "dft", "energy_above_hull_meV_per_atom": 98, "magnetic_order": "none"}, "notes_on_the_results": {"notes": ["The free electrons' plasma energy is 3.33 eV (3.9 along a, 2.9 along b and 3.1 along c). The plasmon is given for light polarised along a, where the crystal conducts best. That polarisation's ε₁ first rises through zero at 0.61 eV, but with an ε₂ of 26 that is too damped to count as a plasmon. The lowest zero that is sharp, or has little loss, is the plasmon at 16.44 eV.", "Up to 8 eV, the mean ε₂ of the transitions between bands has a local peak of 31 at 1.0 eV. For light polarised along a, the ε₂ of the transitions between bands is already over 1 at 0.3 eV, the lowest energy that is looked at, so no onset is given. A clear window, in which it stays under 1 just above the plasmon, is looked for only where the plasmon lies under 5 eV.", "The absorption of a small sphere of it in water has no strong, clear peak between 0.5 and 5 eV, but rises to 48 μm² per μm³ by 5 eV. The sphere's plasmon needs ε₁ near −3.5 and a small ε₂.", "From 2.74 eV to 4.09 eV, ε₁ is negative for one polarisation and positive for another, and that is the widest of several such stretches. But to count as hyperbolic it has to be larger in size than ε₂ in both, and no such range is 0.05 eV wide. Within that stretch it comes nearest at 3.12 eV, where ε is 5.8 + 14i along a, 1.5 + 14i along b and −5.5 + 12i along c."]}, "run_times": {"this_property": ["r²SCAN single point with independent-particle optics (8 atoms, 540 k-points, 270-point k-mesh for the optics, 113 bands, k·p interpolation between the k-points): 95 s on 4 vCPUs (Intel Xeon)."]}}